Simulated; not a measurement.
{"formula": "Ga2SiTe", "space_group": "I-42d", "property": "pair of antisites", "of": {"defect": "Si and Te on each other's sites", "charge": 0}, "method": {"name": "r²SCAN+rVV10 supercell, relaxed in a fixed cell", "program": "dft", "known_error": "It wasn't checked against measurement; in our tests larger cells changed it by up to 0.52 eV, and may change it by more where the two atoms aren't neighbours or leave their sites."}, "notes": ["Two nearby atoms of unlike elements, from among Ga, Si and Te, were exchanged in a supercell of 64 atoms that repeats every 11.8 Å, and all atoms were relaxed in the fixed cell.", "Only the neutral defect was calculated, though in a crystal with a gap a charged one may cost less.", "The values leave out spin–orbit coupling.", "The remaining notes are on the crystal's structure and ground state.", "Without spin–orbit coupling, a narrow gap in r²SCAN+rVV10 of a compound of Sb, Te, Hg or Tl can be too wide as well as too narrow.", "With spin–orbit coupling a gap in r²SCAN+rVV10 is usually too narrow, so it needn't be nearer the real one than the gap without."], "values": {"energy_to_exchange_two_nearby_atoms_eV": 0.66}, "structure": {"cell": {"a": 5.882, "c": 11.786}, "sites": [["Ga", "8d", 0.2003, 0.25, 0.125], ["Si", "4a", 0, 0, 0], ["Te", "4b", 0, 0, 0.5]], "relaxed_in": "r²SCAN+rVV10", "starting_structure": "a calculated one from the Alexandria database"}, "ground_state": {"method": "r²SCAN+rVV10", "program": "dft", "energy_above_hull_meV_per_atom": 28, "magnetic_order": "none"}, "notes_on_the_results": {"notes": ["The cheapest pair is Si–Te (4.16 Å), whose exchange takes 0.66 eV.", "The mean distance to the atoms that were nearest to each site goes from 2.39 to 2.72 Å with Te on Si's site (4 Ga) and from 2.73 to 2.40 Å with Si on Te's site (4 Ga).", "The crystal's gap in r²SCAN+rVV10 is 1.04 eV, and the swap leaves no level deep in it, and no free electrons or holes.", "A learned potential (PET-OMat) gave DFT its first guesses, and found no other low minimum by pushing the atoms around this pair, leaving aside any in which it goes back. Also relaxed: Ga–Si (2.39 Å), 0.38 eV higher. A further pair was relaxed only with that potential, which puts Ga–Te (2.73 Å) higher, though it can misrank them."]}, "run_times": {"this_property": ["The learned potential PET-OMat, relaxations of a supercell with an antisite pair (64 atoms, 3 defect positions): 26 s on 16 vCPUs (AMD EPYC).", "r²SCAN+rVV10 relaxation in a fixed cell, 2 runs (64 atoms, 9 k-points): 32 s (4 steps) and 61 s (5 steps) on 16 vCPUs (AMD EPYC).", "r²SCAN+rVV10 relaxation in a fixed cell (64 atoms, 9 k-points, 5 steps): 5 s on one H100 GPU.", "r²SCAN+rVV10 single point, 4 runs (64 atoms): from 40 s (9 k-points, spin-polarised) to 81 s (16 k-points) on 16 vCPUs, summing to 3.4 min.", "r²SCAN+rVV10 single point (64 atoms, 9 k-points, spin-polarised): 5 s on one H100 GPU.", "r²SCAN+rVV10 single point, 2 runs (8 atoms): 6 s (72 k-points) and 11 s (128 k-points) on 4 vCPUs (Intel Xeon).", "Together these used 88 vCPU-minutes and 11 s of an H100.", "Its runs, timed or not, include those on the perfect crystal."]}}